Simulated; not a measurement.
{"formula": "Er3Al5O12", "space_group": "Ia-3d", "property": "phonon spectrum", "method": {"name": "harmonic phonons by finite displacements in r²SCAN", "program": "Our DFT code for the forces and phonopy 4.13 for the interpolation, with our own scripts for the force constants and sums", "known_error": "In our tests of r²SCAN on insulators without moments, the highest optical frequency at Γ, without any longitudinal shift, was typically 1.3% from the measured one (91 crystals) and the entropy at 298 K 1.2% (62), with nine in ten within about 6 and 4%, but one soft polar mode was 30% too low."}, "notes": ["The force constants are from frozen waves at 2 distinct wavevectors, on a superlattice that is at least 11 Å across.", "The LO–TO splitting is from Born charges and ε∞ found by perturbation theory in our DFT code with r²SCAN.", "The sums over the modes are given whether or not the crystal survives to each temperature, and leave out anharmonicity and thermal expansion.", "The sums also lack the part of the 4f electrons that are held in the core.", "An instability between the calculated wavevectors could be missed, as could a weak one to a uniform strain.", "The Debye temperature is that of a Debye spectrum with the same mean frequency, and can lie far from the usual one, which rests on the sound waves.", "The dispersion's lines are in the reciprocal axes of the conventional cell, and run from Γ up to the wave that doubles the primitive cell. A point with * is interpolated, which is least sure for the lowest branches, and can make a real mode imaginary. At ζ = 0 the longitudinal modes have their shift for that direction. Only the lowest and the highest modes are listed, and … stands for the rest.", "Our tests of these vibrations against measurement had no crystal with a partly filled 4f shell in the core.", "The remaining notes are on the crystal's structure and ground state.", "Er is calculated as trivalent, with its 4f electrons held in the core, so their moment and levels are left out. Its PAW file is pslibrary's, regenerated with an added f projector that was set by agreement with VASP.", "The gap in r²SCAN is usually too narrow, but the 4f levels that are left out, above all Pr's and Tb's, can really lie inside a wide gap, and make the real one narrower still."], "values": {"has_imaginary_modes": false, "highest_frequency_cm-1": 880, "optical_frequencies_at_gamma_cm-1": [92, 92, 92, 100, 100, 100, 104, 104, 104, 105, 105, 105, 110, 110, 110, 125, 125, 125, 128, 128, 137, 137, 142, 142, 142, 162, 162, 162, 165, 165, 165, 169, 169, 176, 176, 176, 206, 206, 206, 219, 219, 219, 238, 238, 238, 242, 244, 244, 244, 251, 251, 261, 261, 261, 277, 277, 277, 279, 279, 279, 281, 281, 281, 292, 292, 292, 306, 306, 306, 310, 310, 310, 316, 316, 321, 321, 321, 323, 323, 328, 328, 334, 334, 334, 339, 339, 358, 358, 358, 368, 368, 368, 370, 370, 371, 371, 371, 375, 375, 375, 377, 378, 378, 378, 382, 382, 382, 382, 386, 386, 386, 396, 396, 396, 396, 396, 406, 415, 415, 415, 416, 416, 416, 421, 437, 437, 437, 440, 440, 440, 442, 442, 442, 442, 442, 448, 448, 450, 453, 453, 453, 455, 455, 455, 472, 475, 475, 475, 475, 475, 475, 477, 477, 477, 514, 514, 514, 518, 519, 519, 519, 523, 523, 529, 529, 535, 535, 535, 539, 539, 548, 548, 548, 566, 568, 568, 568, 573, 573, 573, 584, 584, 584, 602, 602, 602, 616, 616, 656, 696, 696, 696, 707, 707, 707, 709, 709, 709, 712, 712, 712, 722, 722, 735, 735, 735, 735, 735, 735, 738, 738, 738, 761, 761, 763, 763, 763, 770, 770, 770, 772, 772, 794, 795, 795, 795, 802, 802, 802, 803, 803, 803, 858, 870, 870, 870, 880], "frequencies_at_zone_boundary_cm-1": {"H": [89, 89, 91, 91, 91, 91, 92, 92, 92, 92, 92, 92, 113, 113, 113, 113, 113, 113, 114, 114, 114, 114, 142, 142, 142, 142, 142, 142, 166, 166, 167, 167, 167, 167, 167, 167, 178, 178, 178, 178, 218, 218, 218, 218, 218, 218, 231, 231, 267, 267, 267, 267, 269, 269, 269, 269, 269, 269, 271, 271, 281, 281, 281, 281, 281, 281, 292, 292, 292, 292, 292, 292, 308, 308, 308, 308, 308, 308, 328, 328, 328, 328, 328, 328, 328, 328, 334, 334, 334, 334, 356, 356, 356, 356, 356, 356, 366, 366, 366, 366, 366, 366, 373, 373, 389, 389, 389, 389, 401, 401, 401, 401, 401, 401, 407, 407, 407, 407, 407, 407, 420, 420, 420, 420, 421, 421, 421, 421, 421, 421, 430, 430, 440, 440, 440, 440, 440, 440, 446, 446, 446, 446, 446, 446, 468, 468, 468, 468, 470, 470, 475, 475, 475, 475, 475, 475, 502, 502, 502, 502, 502, 502, 543, 543, 543, 543, 543, 543, 551, 551, 551, 551, 553, 553, 553, 553, 553, 553, 571, 571, 572, 572, 572, 572, 572, 572, 612, 612, 612, 612, 612, 612, 695, 695, 695, 695, 714, 714, 714, 714, 718, 718, 718, 718, 718, 718, 732, 732, 732, 732, 732, 732, 753, 753, 753, 753, 753, 753, 767, 767, 767, 767, 767, 767, 781, 781, 811, 811, 811, 811, 811, 811, 826, 826, 861, 861, 861, 861, 861, 861]}, "dispersion_cm-1": {"(ζ, 0, 0)": {"ζ = 0": [0, 0, 0, 92, 92, 92, 100, 100, 100, 104, 104, 104, 105, 105, 105, 110, 110, 110, 125, 125, 128, 128, 131, 137, 137, 142, 142, 142, 162, 162, 162, 165, 165, "…", 803, 803, 803, 858, 865, 870, 870, 870, 880], "ζ = 1/2*": [55, 55, 89, 92, 92, 93, 94, 94, 96, 100, 101, 103, 103, 106, 106, 109, 110, 110, 119, 124, 124, 125, "…", 858, 864, 866, 866, 866, 871], "ζ = 1": [89, 89, 91, 91, 91, 91, 92, 92, 92, 92, 92, 92, 113, 113, 113, 113, 113, 113, 114, 114, 114, 114, 142, 142, 142, 142, 142, 142, 166, 166, 167, 167, 167, 167, 167, 167, 178, 178, 178, 178, 218, 218, 218, 218, 218, 218, 231, 231, 267, 267, 267, 267, 269, 269, 269, 269, 269, 269, 271, 271, 281, 281, 281, 281, 281, 281, "…", 767, 767, 767, 767, 767, 767, 781, 781, 811, 811, 811, 811, 811, 811, 826, 826, 861, 861, 861, 861, 861, 861]}, "(ζ, ζ, 0)": {"ζ = 0": [0, 0, 0, 92, 92, 92, 100, 100, 100, 104, 104, 104, 105, 105, 105, 110, 110, 110, 125, 125, 128, 128, 131, 137, 137, 142, 142, 142, 162, 162, 162, 165, 165, "…", 803, 803, 803, 858, 865, 870, 870, 870, 880], "ζ = 1/4*": [41, 42, 68, 90, 91, 94, 96, 97, 101, 101, 103, 105, 105, 106, 107, "…", 862, 866, 870, 871, 875], "ζ = 1/2*": [74, 74, 74, 74, 95, 95, 95, 95, 102, 102, 103, 103, 106, 106, 107, 107, 117, 117, 122, 122, 124, 124, 134, 134, 145, 145, 148, 148, 151, 151, "…", 812, 812, 820, 820, 859, 859, 865, 865, 871, 871]}, "(ζ, ζ, ζ)": {"ζ = 0": [0, 0, 0, 92, 92, 92, 100, 100, 100, 104, 104, 104, 105, 105, 105, 110, 110, 110, 125, 125, 128, 128, 131, 137, 137, 142, 142, 142, 162, 162, 162, 165, 165, "…", 803, 803, 803, 858, 865, 870, 870, 870, 880], "ζ = 1/2*": [82, 82, 82, 82, 90, 90, 90, 90, 105, 105, 105, 105, 105, 105, 105, 105, 119, 119, 119, 119, 139, 139, 139, 139, 146, 146, 146, 146, 146, 146, 146, 146, 163, 163, 163, 163, 194, 194, 194, 194, 204, 204, 204, 204, 231, 231, 231, 231, 248, 248, 248, 248, 251, 251, 251, 251, 270, 270, 270, 270, "…", 775, 775, 775, 775, 784, 784, 784, 784, 799, 799, 799, 799, 843, 843, 843, 843, 870, 870, 870, 870], "ζ = 1": [89, 89, 91, 91, 91, 91, 92, 92, 92, 92, 92, 92, 113, 113, 113, 113, 113, 113, 114, 114, 114, 114, 142, 142, 142, 142, 142, 142, 166, 166, 167, 167, 167, 167, 167, 167, 178, 178, 178, 178, 218, 218, 218, 218, 218, 218, 231, 231, 267, 267, 267, 267, 269, 269, 269, 269, 269, 269, 271, 271, 281, 281, 281, 281, 281, 281, "…", 767, 767, 767, 767, 767, 767, 781, 781, 811, 811, 811, 811, 811, 811, 826, 826, 861, 861, 861, 861, 861, 861]}}, "density_of_states": {"bin_width_cm-1": 50, "percent_of_modes": [0, 3, 8, 5, 4, 8, 9, 9, 11, 8, 6, 6, 2, 1, 8, 6, 2, 2]}, "mean_frequency_cm-1": 432, "mean_frequency_by_element_cm-1": {"Er": 141, "Al": 460, "O": 492}, "debye_temperature_of_the_mean_frequency_K": 828, "widest_gap_cm-1": 39, "branch_groups": [{"branches": 192, "range_cm-1": [0, 656], "kinetic_energy_percent": {"O": 57, "Al": 24, "Er": 19}}, {"branches": 48, "range_cm-1": [695, 880], "kinetic_energy_percent": {"O": 73, "Al": 27}}], "zero_point_energy_meV_per_atom": 80.3, "vibrational_free_energy_meV_per_atom": {"50 K": 80, "100 K": 79, "200 K": 73, "298 K": 61, "600 K": -11, "1000 K": -159}, "vibrational_entropy_J_per_K_mol_atoms": {"50 K": 0.7, "100 K": 3.0, "200 K": 9.1, "298 K": 15.2, "600 K": 29.3, "1000 K": 41.2}, "isochoric_heat_capacity_J_per_K_mol_atoms": {"50 K": 1.7, "100 K": 5.4, "200 K": 12.8, "298 K": 17.3, "600 K": 22.5, "1000 K": 24.0}, "isochoric_specific_heat_at_298_K_J_per_g_K": 0.418, "mean_on_site_force_constant_N_per_m": {"Er": 254, "Al": 397, "O": 261}, "rms_displacement_along_one_axis_at_298_K_Å": {"Er": 0.058, "Al": 0.057, "O": 0.065}, "rms_displacement_along_one_axis_at_0_K_Å": {"Er": 0.029, "Al": 0.041, "O": 0.05}}, "measured": ["Measured: Debye temperature 630 K."], "structure": {"cell": {"a": 11.932}, "sites": [["Er", "24c", 0.125, 0, 0.25], ["Al", "16a", 0, 0, 0], ["Al", "24d", 0.375, 0, 0.25], ["O", "96h", 0.0301, 0.0517, 0.6493]], "relaxed_in": "r²SCAN", "starting_structure": "a measured one from the Crystallography Open Database"}, "ground_state": {"method": "r²SCAN", "program": "our DFT code", "energy_above_hull_meV_per_atom": 0, "magnetic_order_without_4f_moments": "none"}, "notes_on_the_results": {"notes": ["The optical frequencies at Γ are without the shift of the longitudinal modes, which takes none above the highest.", "The zone's boundary is listed only where a wave doubles the cell. The softest mode there has 91% of its kinetic energy on Er. Er moves furthest."]}, "run_times": {"this_property": ["Our DFT code, r²SCAN single point (80 atoms, 16 k-points): 34 s on 4 vCPUs (AMD EPYC).", "Our DFT code, r²SCAN single point, 18 runs: from 21 s (80 atoms, 16 k-points) to 58 s (160 atoms, 2×2×2 k-mesh) on 16 vCPUs (AMD EPYC), summing to 10 min.", "Our DFT code, r²SCAN DFPT permittivity and Born charges with their ground state (80 atoms, 3×3×3 k-mesh): 3.8 min on 16 vCPUs (AMD EPYC).", "phonopy, phonon spectrum and thermal properties from given force constants (80 atoms): 12 s on 4 vCPUs (AMD EPYC).", "phonopy, phonon density of states from given force constants (80 atoms): 4 s on 4 vCPUs (AMD EPYC).", "phonopy, phonon dispersion from given force constants (80 atoms): 3 s on 4 vCPUs (AMD EPYC).", "Together these used 3.7 vCPU-hours."]}}